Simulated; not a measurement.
{"formula": "BaSrCa2Au4", "space_group": "R-3m", "property": "Bader charges", "method": {"name": "r²SCAN, with Bader's analysis of the density", "program": "our DFT code", "known_error": "In our tests on over 100 crystals, our DFT code's and VASP's mean charges of an element differed by 0.01 e in the median, and by about 0.3 e at most, in perchlorates, where our DFT code's match a calculation with all the electrons."}, "notes": ["A Bader charge is not an oxidation state: in a salt it's usually smaller, and in an alloy it also counts how the atoms share the space.", "Our own script averages the atoms' charges, and gives any maximum of the density on a bond between two like atoms of a non-metal or metalloid to those atoms.", "Electrons between the atoms, as in an electride, count as an atom's unless the density has a maximum there.", "The values leave out spin–orbit coupling."], "values": {"mean_charges_e": {"Ba": 1.25, "Sr": 1.36, "Ca": 1.36, "Au": -1.33}, "mean_basin_volumes_Å3": {"Ba": 29.2, "Sr": 19.9, "Ca": 15.2, "Au": 36.8}}, "structure": {"cell": {"a": 5.047, "c": 30.831}, "sites": [["Ba", "3a", 0, 0, 0], ["Sr", "3b", 0, 0, 0.5], ["Ca", "6c", 0, 0, 0.2445], ["Au", "6c", 0, 0, 0.1138], ["Au", "6c", 0, 0, 0.3959]], "relaxed_in": "r²SCAN", "starting_structure": "a calculated one from the Alexandria database"}, "ground_state": {"method": "r²SCAN", "program": "our DFT code", "energy_above_hull_meV_per_atom": 77, "magnetic_order": "none"}, "repeats": [{"of": "Bader's analysis", "report": ["The program critic2 divided VASP's r²SCAN density of our DFT code's structure among the atoms by Bader's method.", "Bader charges, in e, as each element's mean: Ba +1.25, Sr +1.36, Ca +1.34 and Au −1.32."]}], "run_times": {"this_property": ["Our DFT code, r²SCAN single point with Bader charges (8 atoms, 400 k-points): 19 s on 4 vCPUs (AMD EPYC)."]}}